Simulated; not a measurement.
{"formula": "Co2PdPtGe2", "space_group": "P4mm", "property": "Bader charges", "method": {"name": "r²SCAN, with Bader's analysis of the density", "program": "our DFT code", "known_error": "In our tests on over 100 crystals, our DFT code's and VASP's mean charges of an element differed by 0.01 e in the median, and by about 0.3 e at most, in perchlorates, where our DFT code's match a calculation with all the electrons."}, "notes": ["Sites are numbered by element in the order of the structure's list, and are given only where an element's atoms differ by 0.05 e or more.", "A Bader charge is not an oxidation state: in a salt it's usually smaller, and in an alloy it also counts how the atoms share the space.", "Our own script averages the atoms' charges, and gives any maximum of the density on a bond between two like atoms of a non-metal or metalloid to those atoms.", "Electrons between the atoms, as in an electride, count as an atom's unless the density has a maximum there.", "The values leave out spin–orbit coupling.", "The remaining notes are on the crystal's structure and ground state.", "r²SCAN puts the magnetic metals Cr, Fe and Co too low in energy beside many of their compounds, so one that has been made can seem unstable, most of all where that element is among its competing phases.", "r²SCAN can give a metal moments that are too large, or that the real one lacks, and can choose the wrong order."], "caution": "The crystal's structure or ground state is in some doubt; see the notes after the results.", "values": {"mean_charges_e": {"Co": 0.11, "Pd": -0.17, "Pt": -0.54, "Ge": 0.25}, "charges_of_unlike_sites_e": {"Ge1": 0.3, "Ge2": 0.2}, "mean_basin_volumes_Å3": {"Co": 10.8, "Pd": 16.2, "Pt": 18.9, "Ge": 12.8}}, "structure": {"cell": {"a": 3.634, "c": 6.233}, "sites": [["Co", "2c", 0.5, 0, 0], ["Pd", "1a", 0, 0, 0.3578], ["Pt", "1b", 0.5, 0.5, 0.6455], ["Ge", "1a", 0, 0, 0.7499], ["Ge", "1b", 0.5, 0.5, 0.2489]], "relaxed_in": "r²SCAN", "starting_structure": "a calculated one from the Open Quantum Materials Database"}, "ground_state": {"method": "r²SCAN", "program": "our DFT code", "energy_above_hull_meV_per_atom": 115, "magnetic_order": "antiferromagnetic"}, "notes_on_the_results": {"notes": ["The remaining notes are on the crystal's structure and ground state.", "In its magnetic order, a distortion strains the crystal by up to 1.4% and shifts atoms by up to 0.06 Å, which is averaged out in the structure that is given."]}, "run_times": {"this_property": ["Our DFT code, r²SCAN single point with Bader charges (24 atoms, 288 k-points, spin-polarised): 2.5 min on 16 vCPUs (AMD EPYC)."]}}